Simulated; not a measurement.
{"series": "Competing phases: rutile MO₂, stress-free", "what_changes": "M", "about": "These values are gathered from the members' own records, and the series may have further members that aren't given here. A pair of members is compared in the methods that have both. The methods disagree on it if two put it in opposite orders, each by more than any stated margin, and it's otherwise too close to tell if one is within that margin. Signs are counted likewise. A percentage is null where the mean size is within the margin. Agreement between methods doesn't show that they're right.", "quantities": [{"quantity": "the anatase phase's energy over the rutile one's, in meV per formula unit", "methods_and_checks": ["DFT in VASP at 0 K, in small ordered cells, from structures that the learned potential PET-MAD proposed. Each functional has its own relaxations, but for HSE06, which is on the r²SCAN+rVV10 structures. Of the checks against measurements that bear on such cells, r²SCAN+rVV10 passed none and missed 1, as the members' records say. Every method here puts undoped anatase, brookite and α-PbO₂-type TiO₂ below rutile, though all three are measured to lie above it."], "members": [{"member": "Ge", "r²SCAN+rVV10": 294.3, "PBEsol": 216.1, "LDA": 267.6, "HSE06": 201.1}, {"member": "Sn", "r²SCAN+rVV10": 310.0, "PBEsol": 221.5, "LDA": 270.1, "HSE06": 199.1}, {"member": "Ti", "r²SCAN+rVV10": -4.3, "PBEsol": -62.8, "LDA": -34.6, "HSE06": -91.3}], "agreement": {"margin": 1.5, "all methods": {"on_each_member's_sign": {"agree": 3, "disagree": 0}, "on_each_pair's_order": {"agree": 2, "disagree": 1}}, "PBEsol against r²SCAN+rVV10": {"on_each_member's_sign": {"agree": 3, "disagree": 0}, "on_each_pair's_order": {"agree": 3, "disagree": 0}, "mean_difference": -75.1, "mean_absolute_difference_as_percent_of_the_mean_size": 37.0, "mean_absolute_difference_in_changes_between_members_as_percent_of_their_mean_size": 9.5}, "LDA against r²SCAN+rVV10": {"on_each_member's_sign": {"agree": 3, "disagree": 0}, "on_each_pair's_order": {"agree": 3, "disagree": 0}, "mean_difference": -32.3, "mean_absolute_difference_as_percent_of_the_mean_size": 15.9, "mean_absolute_difference_in_changes_between_members_as_percent_of_their_mean_size": 4.2}, "HSE06 against r²SCAN+rVV10": {"on_each_member's_sign": {"agree": 3, "disagree": 0}, "on_each_pair's_order": {"agree": 2, "disagree": 1}, "mean_difference": -97.0, "mean_absolute_difference_as_percent_of_the_mean_size": 47.8, "mean_absolute_difference_in_changes_between_members_as_percent_of_their_mean_size": 7.6}}}, {"quantity": "the brookite phase's energy over the rutile one's, in meV per formula unit", "methods_and_checks": ["DFT in VASP at 0 K, in small ordered cells, from structures that the learned potential PET-MAD proposed. Each functional has its own relaxations, but for HSE06, which is on the r²SCAN+rVV10 structures. Of the checks against measurements that bear on such cells, r²SCAN+rVV10 passed none and missed 1, as the members' records say. Every method here puts undoped anatase, brookite and α-PbO₂-type TiO₂ below rutile, though all three are measured to lie above it."], "members": [{"member": "Ge", "r²SCAN+rVV10": 202.8, "PBEsol": 172.3, "LDA": 192.9, "HSE06": 173.1}, {"member": "Sn", "r²SCAN+rVV10": 205.2, "PBEsol": 169.2, "LDA": 190.1, "HSE06": 166.6}, {"member": "Ti", "r²SCAN+rVV10": -15.7, "PBEsol": -41.3, "LDA": -31.4, "HSE06": -40.8}], "agreement": {"margin": 1.5, "all methods": {"on_each_member's_sign": {"agree": 3, "disagree": 0}, "on_each_pair's_order": {"agree": 2, "disagree": 1}}, "PBEsol against r²SCAN+rVV10": {"on_each_member's_sign": {"agree": 3, "disagree": 0}, "on_each_pair's_order": {"agree": 2, "disagree": 1}, "mean_difference": -30.7, "mean_absolute_difference_as_percent_of_the_mean_size": 21.7, "mean_absolute_difference_in_changes_between_members_as_percent_of_their_mean_size": 4.7}, "LDA against r²SCAN+rVV10": {"on_each_member's_sign": {"agree": 3, "disagree": 0}, "on_each_pair's_order": {"agree": 2, "disagree": 1}, "mean_difference": -13.6, "mean_absolute_difference_as_percent_of_the_mean_size": 9.6, "mean_absolute_difference_in_changes_between_members_as_percent_of_their_mean_size": 2.6}, "HSE06 against r²SCAN+rVV10": {"on_each_member's_sign": {"agree": 3, "disagree": 0}, "on_each_pair's_order": {"agree": 2, "disagree": 1}, "mean_difference": -31.1, "mean_absolute_difference_as_percent_of_the_mean_size": 22.0, "mean_absolute_difference_in_changes_between_members_as_percent_of_their_mean_size": 6.1}}}, {"quantity": "the α-PbO₂-type phase's energy over the rutile one's, in meV per formula unit", "methods_and_checks": ["DFT in VASP at 0 K, in small ordered cells, from structures that the learned potential PET-MAD proposed. Each functional has its own relaxations, but for HSE06, which is on the r²SCAN+rVV10 structures. Of the checks against measurements that bear on such cells, r²SCAN+rVV10 passed none and missed 1, as the members' records say. Every method here puts undoped anatase, brookite and α-PbO₂-type TiO₂ below rutile, though all three are measured to lie above it."], "members": [{"member": "Ge", "r²SCAN+rVV10": 99.3, "PBEsol": 97.9, "LDA": 90.8, "HSE06": 115.0}, {"member": "Sn", "r²SCAN+rVV10": 40.8, "PBEsol": 42.0, "LDA": 35.9, "HSE06": 57.6}, {"member": "Ti", "r²SCAN+rVV10": -26.6, "PBEsol": -22.4, "LDA": -28.5, "HSE06": -6.2}], "agreement": {"margin": 1.5, "all methods": {"on_each_member's_sign": {"agree": 3, "disagree": 0}, "on_each_pair's_order": {"agree": 3, "disagree": 0}}, "PBEsol against r²SCAN+rVV10": {"on_each_member's_sign": {"agree": 3, "disagree": 0}, "on_each_pair's_order": {"agree": 3, "disagree": 0}, "mean_difference": 1.33, "mean_absolute_difference_as_percent_of_the_mean_size": 4.1, "mean_absolute_difference_in_changes_between_members_as_percent_of_their_mean_size": 4.4}, "LDA against r²SCAN+rVV10": {"on_each_member's_sign": {"agree": 3, "disagree": 0}, "on_each_pair's_order": {"agree": 3, "disagree": 0}, "mean_difference": -5.1, "mean_absolute_difference_as_percent_of_the_mean_size": 9.2, "mean_absolute_difference_in_changes_between_members_as_percent_of_their_mean_size": 5.2}, "HSE06 against r²SCAN+rVV10": {"on_each_member's_sign": {"agree": 3, "disagree": 0}, "on_each_pair's_order": {"agree": 3, "disagree": 0}, "mean_difference": 17.6, "mean_absolute_difference_as_percent_of_the_mean_size": 31.7, "mean_absolute_difference_in_changes_between_members_as_percent_of_their_mean_size": 3.7}}}]}